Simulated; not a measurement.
{"formula": "SrCuSb", "space_group": "P6_3/mmc", "property": "point defect", "of": {"defect": "interstitial H"}, "method": {"name": "r²SCAN+rVV10 supercell at one k-point, searched from several starting structures in PBEsol, corrected for its size, and set against HSE06's band edges", "program": "VASP 6.6.1, with our DFT code for the band edges and the permittivity, and pydefect 0.10.1 for the correction", "known_error": "Hydrogen's levels were 0.07 eV from measured ones on average in eight semiconductors; formation energies were 0.5 eV off for Schottky and Frenkel pairs, nearly all in halides, and a like calculation of neutral oxygen vacancies was 0.8 eV off; those tests had no host whose gap r²SCAN closes."}, "notes": ["H₂ is taken as no richer than at 1000 K and 1 bar, and all else is at 0 K."], "caution": "Some of these results are doubtful; see the notes after them.", "values": {"host_band_gap_eV": 0.4, "stable_charges": [0, -1], "transition_levels": [{"charges": "0/-1", "above_valence_band_eV": 0.01, "below_conduction_band_eV": 0.4, "kind": "shallow acceptor"}], "formation_energy_with_fermi_level_at_valence_band_top_eV": {"0": 0.55, "-1": 0.56}, "formation_energy_with_fermi_level_in_mid_gap_eV": 0.36, "growth_for_these_energies": {"favours_the_defect": "most", "chemical_potentials_from_elements_at_0_K_eV": {"H": -0.71}, "in_equilibrium_with": ["H₂ gas at 1000 K and 1 bar"]}}, "structure": {"cell": {"a": 4.494, "c": 8.806}, "sites": [["Sr", "2a", 0, 0, 0], ["Cu", "2c", "1/3", "2/3", 0.25], ["Sb", "2d", "1/3", "2/3", 0.75]], "relaxed_in": "r²SCAN+rVV10", "starting_structure": "a calculated one from the Materials Project"}, "ground_state": {"method": "r²SCAN+rVV10", "program": "our DFT code", "energy_above_hull_meV_per_atom": 0, "magnetic_order": "none"}, "notes_on_the_results": {"notes": ["Charges from +1 to −1 were calculated, in a supercell of 48 atoms whose images lie 11.8 Å apart. There, at one mean-value k-point, away from Γ, VASP relaxed eleven defect structures with PBEsol, and then, with r²SCAN+rVV10, the best at each charge that the defect held. A relaxation stops, often at its first step in the second functional, once it is predicted to gain under 4 meV more in the first or 8 meV in the second, and that gain is counted. One that runs out of steps may have up to 50 meV left. The size correction (after Kumagai and Oba) uses a static permittivity of 16.2 to 18.4 by axis. That permittivity may not be converged.", "Aligned by the mean electrostatic potential, HSE06's valence-band top lies 0.24 eV below r²SCAN+rVV10's, and its conduction-band bottom 0.13 eV above r²SCAN+rVV10's, whose gap is 0.03 eV with the supercell's settings. Since its bands meet or nearly do, r²SCAN+rVV10's edges needn't be the same states as HSE06's, so whatever rests on them is rough. Spin–orbit coupling is left out, and may narrow that gap by up to a few tenths of an eV. Unless it is said below, a deep level stays put while those edges move, so its depth changes by that edge's shift.", "The level (0/−1) is shallow: no deeper state of its hole was found by a search that began in PBEsol, and a hydrogen-like model with a calculated band mass of 0.18 free-electron masses binds it by under 0.01 eV.", "At a charge of −1, it has 1 Cu at 1.61 Å and 2 Sr at 2.47 Å.", "With the Fermi level at the valence-band top, the formation energy is 2.07 eV at a charge of +1. By these runs that charge is never stable, and in a larger cell the defect may not keep it.", "Only its likeliest places were calculated, so a lower one may have been missed. With so narrow a gap in r²SCAN the bands are far from parabolic, so the band mass is rough, and so is a shallow level's depth. Only the nearest neighbours are listed, so longer bonds may be left out.", "The remaining notes are on the crystal's structure and ground state.", "In r²SCAN+rVV10, a gap as narrow as this crystal's is often half the real one, or less.", "Spin–orbit coupling takes the ground state's density of states at the Fermi level from 0.00 to 0.09 per eV per atom."]}, "run_times": {"this_property": ["Our DFT code, r²SCAN single point, 2 runs (6 atoms): 6 s (75 k-points) and 8 s (405 k-points) on 4 vCPUs (AMD EPYC).", "Our DFT code, r²SCAN single point with band energies, 4 runs (6 atoms, 196 k-points): from 8 s (bands at 12 k-points) to 12 s (bands at 77 k-points) on 4 vCPUs (AMD EPYC), summing to 36 s.", "Our DFT code, HSE06 single point with band energies, 2 runs (6 atoms, 108 k-points): 23 s (bands at 1 k-point) and 45 s (bands at 3 k-points) on 16 vCPUs (AMD EPYC).", "Our DFT code, r²SCAN DFPT Γ-point phonons, permittivity and Born charges with their ground state (6 atoms, 405 k-points, 1,372-point k-mesh for the density and further k-points of its own for the field's response): 2.2 min on 16 vCPUs (AMD EPYC).", "pydefect, finite-size charge corrections, 11 runs: 2 s each on 4 vCPUs (AMD EPYC), summing to 22 s.", "Its runs, timed or not, include those on the perfect crystal, and any on an element, but not those behind its hull of competing phases."]}}